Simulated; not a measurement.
{"formula": "Rb2Cu2ZrSe4", "space_group": "C2/m", "property": "orbital make-up of the electronic states", "method": {"name": "r²SCAN+rVV10, with Löwdin's projections of the states", "program": "our DFT code", "known_error": "In our tests on 61 crystals, our DFT code and VASP agreed within 0.05 eV on a centre and 1 point on a share nine times in ten, but another choice of orbitals often changes a share by 10 to 60% of itself, and typically moves a centre by 0.1 eV, or by 0.3 for an early metal's d and 0.7 for a metal's p."}, "notes": ["Our DFT code projects the states on free atoms' orbitals, made orthogonal by Löwdin's method, and our own script averages over energy, so counts and shares are approximate.", "A shell's centre is the mean energy of the middle 80% of its filled states, over all its element's atoms, and its marks are the means around their 10% and 90% points. Its count includes its share of the bonds, so a formally empty shell has one too.", "Energies are from the Fermi level, and states are counted down to −12 eV, or −17 for Rb 4p, Zr 4d and Se 4p. A shell may have gaps between its marks, so its centre is a mean and needn't be a level. Weight in a distant band can pull a mark far out, and the centre too.", "Densities of states are of both spins, and are converged to about 5%, except beside narrow peaks and in dips. Those at the Fermi level are averaged over about 0.1 eV, so beside a steep edge they take in its tail.", "The empty d shell of Rb isn't projected on, though those of Ca, Sr and Ba are. So the other atoms' figures take in part of that weight, and can read up to about a fifth higher than they would beside one of those three.", "The rest of the states lies in shells that aren't named, such as most elements' outer s, or in no orbital, as between the atoms. Most metals' empty p shells aren't projected on, so their neighbours' counts and shares take in part of that weight.", "These states are calculated without spin–orbit coupling, which would split Rb 4p and Se 4p.", "The remaining notes are on the crystal's structure and ground state.", "r²SCAN+rVV10 puts Cu's and Ag's filled d levels too high, so such a compound's gap is typically 0.6 to 1.1 eV too narrow, and can close."], "values": {"filled_shells": {"Rb 4p": {"electrons_per_atom": 6.0, "centre_eV": -12.04, "lower_mark_eV": -12.4, "upper_mark_eV": -11.9}, "Cu 3d": {"electrons_per_atom": 9.8, "centre_eV": -2.4, "lower_mark_eV": -3.9, "upper_mark_eV": -1.1}, "Zr 4d": {"electrons_per_atom": 2.7, "centre_eV": null, "lower_mark_eV": null, "upper_mark_eV": -1.5}, "Se 4p": {"electrons_per_atom": 4.9, "centre_eV": -3.55, "lower_mark_eV": -5.2, "upper_mark_eV": -1.2}}, "states_at_the_fermi_level_per_eV_per_atom": 0.059, "mean_states_per_eV_per_atom_in_ranges_from_the_fermi_level": {"−1.5 to 0 eV": 0.55, "−0.3 to 0 eV": 0.082, "0 to 0.3 eV": 0.078, "0 to 1.5 eV": 0.35}, "shares_at_the_fermi_level_percent": {"Se 4p": 41, "Zr 4d": 29, "Cu 3d": 25, "the rest": 5}, "states_at_the_fermi_level_per_eV_per_atom_of_its_element": {"Cu 3d": 0.067, "Zr 4d": 0.15, "Se 4p": 0.055}}, "structure": {"cell": {"a": 14.515, "b": 3.957, "c": 7.975, "beta": 108.38}, "sites": [["Rb", "4i", 0.1354, 0, 0.5615], ["Cu", "4i", 0.3188, 0, 0.0137], ["Zr", "2a", 0, 0, 0], ["Se", "4i", 0.1941, 0, 0.1738], ["Se", "4i", 0.4817, 0, 0.2238]], "relaxed_in": "r²SCAN+rVV10", "starting_structure": "a calculated one from the Alexandria database"}, "ground_state": {"method": "r²SCAN+rVV10", "program": "our DFT code", "energy_above_hull_meV_per_atom": 0, "magnetic_order": "none"}, "notes_on_the_results": {"notes": ["Part of Zr 4d lies far down, among the s bands, which pull its lower mark down to −9.6 eV, and can pull its centre too, which comes out at −3.79 eV, so neither is given as a value.", "Within 1.5 eV of the Fermi level the density of states, per eV and atom and averaged over about 0.1 eV, is highest (1.21) at −1.20 eV. It stays above half of that from −2.78 to −0.88 eV, which reaches beyond those 1.5 eV. Within 1.5 eV of the Fermi level it is lowest (0.045) at +0.05 eV."]}, "run_times": {"this_property": ["Our DFT code, r²SCAN+rVV10 single point with density of states (9 atoms, 405 k-points, 2,601-point k-mesh for the density of states): 38 s on 16 vCPUs (AMD EPYC)."]}}